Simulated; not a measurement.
{"formula": "Sr3Cu2Cd2Sb4", "space_group": "P-3m1", "property": "band gap", "method": {"name": "HSE06, without phonons or spin–orbit coupling, but for the values that name the coupling", "program": "dft", "known_error": "In our tests on 80 compounds of Cu or Ag, HSE06 missed the measured gap by 0.35 eV on average, and was usually too narrow."}, "notes": ["The change that spin–orbit coupling makes to the gap is from HSE06 made self-consistent with it."], "values": {"band_gap_eV": 0.69, "gap_type": "indirect", "valence_top_at": "Γ", "conduction_bottom_at": "M", "least_direct_gap_eV": 0.94, "least_direct_gap_at": "Γ", "band_gap_with_spin_orbit_eV": 0.48, "least_direct_gap_with_spin_orbit_eV": 0.75}, "structure": {"cell": {"a": 4.589, "c": 16.632}, "sites": [["Sr", "1a", 0, 0, 0], ["Sr", "2c", 0, 0, 0.2605], ["Cu", "2d", "1/3", "2/3", 0.1317], ["Cd", "2d", "1/3", "2/3", 0.5598], ["Sb", "2d", "1/3", "2/3", 0.3804], ["Sb", "2d", "1/3", "2/3", 0.8698]], "relaxed_in": "r²SCAN+rVV10", "starting_structure": "a calculated one from the Alexandria database"}, "ground_state": {"method": "r²SCAN+rVV10", "program": "dft", "energy_above_hull_meV_per_atom": 12, "band_gap_eV": 0.38, "band_gap_with_spin_orbit_eV": 0.22, "magnetic_order": "none"}, "run_times": {"this_property": ["HSE06 single point (11 atoms, 72 k-points): 34 s on 16 vCPUs (Intel Xeon).", "HSE06 single point with band energies (11 atoms, 16 k-points, bands at 1 k-point): 18 s on 16 vCPUs (Intel Xeon).", "HSE06+SOC single point with band energies (11 atoms, 16 k-points, bands at 1 k-point): 2.1 min on 32 vCPUs (Intel Xeon).", "Together these used 82 vCPU-minutes."]}}